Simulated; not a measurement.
{"title": "On bare bixbyite Y₂O₃(111), SiF₄ converts the oxide: one Y atom leaves with F ligands, and the rest of the reagent stays", "sort": "conversion", "process": "A model of a step in thermal atomic layer etching. Materials and reagents are varied systematically, so this pair needn't be a known or workable etch.", "surface": "bare bixbyite Y₂O₃(111). The reacting atom is one of the top Y atoms, chosen for its low coordination. It starts with 5 O as neighbours.", "notation": "Each energy is that of its equation's right side less the left, so it's negative where energy is released. What isn't in square brackets is a gas.", "series": [{"series": "On oxides, SiF₄ converts the oxide: a metal atom leaves with F ligands, and the rest of the reagent stays", "what_changes": "the surface", "here": "bare bixbyite Y₂O₃(111)"}, {"series": "On the (111) face of a bixbyite oxide, SiF₄ converts the oxide: a metal atom leaves with F ligands, and the rest of the reagent stays", "what_changes": "the compound", "here": "Y₂O₃"}, {"series": "On bare bixbyite Y₂O₃(111), a reagent converts the oxide: one Y atom leaves with F ligands, and the rest of the reagent stays", "what_changes": "the reagent", "here": "SiF₄"}], "method": {"slab": "The slab was cut from the bulk crystal, with 3 trilayers, of which the lowest is held. Its back is bare and relaxed. For this record DFT relaxed all but the 40 held atoms of the slab's 120 (Y₄₈O₇₂), in a periodic cell of 14.97 by 14.97 Å at 120° (1.94 nm²) that is 27.5 Å high.", "dft": "Plane-wave PAW DFT in our DFT code, with a cutoff of 570 eV (around which the plane waves fade out), the Γ point alone, Gaussian smearing of 0.02 eV and a dipole correction. Each gas is one molecule in a box, at the same cutoff. Structures were converged on r²SCAN+rVV10's own forces, to 0.03 eV/Å unless a doubt says otherwise, by our optimiser, in which a learned potential only chooses the next point. Each energy is then a single point with a search for lower electronic states, magnetic ones included. The values in HSE06-D3(BJ), rev-vdW-DF2, RPBE and ωB97M-V are such single points on r²SCAN+rVV10's structures, and not those methods' own minima or saddles. RPBE has no dispersion term, so can put a state that dispersion binds, as it does a large adsorbed molecule, far too high.", "search": "Each changed surface was searched with the potential PET-MAD-S 1.6, learned from r²SCAN without spin, with D3(BJ) added, in 432 relaxations from random starts, short hot dynamics, ligands placed anew and hops of anions. Only forms in which every ligand is whole and bonded to some metal atom or the new centre, and no other metal atom has moved by over 1.6 Å, were counted. Those counts include a deeper search, from new starts and with more moves of anions, for the surface with 1 Si in place of its Y atom, and 1 F adsorbed. Molecules' shapes and spins were searched with the learned potential OrbMol-v2. DFT relaxed the lowest one or few of each, and its own lowest is given. A lower form may exist."}, "known_errors": ["This sort of step hasn't been checked against measurements on surfaces.", "A search with twice the effort and another seed led DFT to a form of one of the changed surfaces over 0.1 eV lower in 11 of 46 repeated cases (by up to 1.33 eV). Those repeats were made without any deeper search. On halides, slabs with 1.5 to 2.1 times the atoms changed 12 cases' energies by 0.076 eV on average (2.1% of their mean size), and by at most 0.22. VASP, on the same structures and where it found the same total moments, changed 26 cases' energies by 0.035 eV on average (1.3% of their mean size), and by at most 0.18. A finer k-mesh changed 24 cases' energies by 0.007 eV on average (0.2% of their mean size), and by at most 0.08.", "With two or more ligands on the atom, one search alone can miss a far lower form. ", "Molecules and crystals passed our check of the changes between like cases, against measured or tabulated enthalpies, which include the vibrations that these energies lack. r²SCAN+rVV10's mean errors, with their shares of the enthalpies' mean size, were 0.17 eV (5%) for 19 sublimations of halides, 0.10 eV (9%) for 13 gaseous dimers and adducts, 0.31 eV (33%) for 9 gas reactions that each exchange two to four F for Cl (half of it from InF₃ alone) and 0.33 eV (35%) for 4 reactions that form gaseous acetylacetonates. In the first two groups its values mostly lie above the enthalpies. On r²SCAN+rVV10's structures the four shares were 4, 8, 50 and 52% in HSE06-D3(BJ); 11, 10, 39 and 46% in rev-vdW-DF2; 43, 42, 41 and 53% in RPBE; 4, 5, 35 and 24% in ωB97M-V.", "Energies are electronic ones, extrapolated to no smearing, with no zero-point, thermal or entropy terms and no spin–orbit coupling. They hold for this slab and coverage, and the slab's size wasn't varied for this case.", "These are differences between minima. No barrier was calculated, nor any decomposition of the ligands, and each gas is the one written molecule, though some would condense or form larger ones.", "A conversion counts from the free reagent and the bare surface, so it includes the binding of all that stays. The merely adsorbed reagent may lie far lower, so a negative value doesn't show that the oxide is etched."], "values": [{"quantity": "energy of the conversion", "definition": "[the starting surface] + SiF₄ → [the surface with 1 Si in place of its Y atom, and 1 F adsorbed] + YF₃", "eV": {"r²SCAN+rVV10": 0.56, "HSE06-D3(BJ)": 0.61, "rev-vdW-DF2": 0.37, "RPBE": 0.05, "ωB97M-V": 0.37}, "agreement": "The 4 methods with dispersion agree on the sign, and span 0.24 eV, or 43% of r²SCAN+rVV10's value. RPBE, without dispersion, has the same sign as r²SCAN+rVV10."}], "states": {"about": "All of these are r²SCAN+rVV10's, unless a key names another method. An atom's number is its place in the cell, and a bonded neighbour is any atom within about 1.3 times the sum of the covalent radii. A slab's gap and edges are those of the whole thin slab at its k-points, surface states and underside included, so they aren't the material's own. Where a molecule has no bound empty level, its LUMO is a state of its box. The dipole is the whole cell's, and is positive where its positive end is on top. Numbers differ from state to state. Positions are those of the reacting atom, its ligands and their bonded neighbours, or of the atoms around a vacancy, with the vacuum along +z.", "each": [{"state": "the starting surface", "formula": "Y₄₈O₇₂", "bonded_neighbours_Å": {"Y106": "O115 2.18, O80 2.20, O111 2.24, O109 2.24, O88 2.40"}, "bonds_that_tie_it_to_the_surface_Å": {"Y106": [2.18, 2.2, 2.24, 2.24, 2.4]}, "bader_charges_e": {"Y106": 2.19}, "gap_eV": {"r²SCAN+rVV10": 3.51, "HSE06-D3(BJ)": 4.38}, "band_edges_from_the_vacuum_eV": {"r²SCAN+rVV10": {"highest_filled": -5.7, "lowest_empty": -2.19}, "HSE06-D3(BJ)": {"highest_filled": -6.37, "lowest_empty": -1.99}}, "dipole_e_Å": 0.0, "positions_Å": "O80 9.28 3.36 11.06; O88 9.46 0.75 12.39; Y106 9.36 3.00 13.22; O109 7.29 2.23 13.59; O111 9.39 5.20 13.59; O115 11.37 2.33 13.72"}, {"state": "SiF₄", "formula": "SiF₄", "bonded_neighbours_Å": {"Si1": "F4 1.56, F5 1.56, F2 1.56, F3 1.56"}, "bader_charges_e": {"Si1": 3.4, "F5": -0.85}}, {"state": "the surface with 1 Si in place of its Y atom, and 1 F adsorbed", "formula": "Y₄₇SiO₇₂F", "other_starts_relaxed_by_dft_lie_higher_by_eV": [0.03, 0.2, 0.41], "bonded_neighbours_Å": {"Si120": "O114 1.65, O108 1.67, O110 1.69, O80 1.70"}, "bonds_that_tie_it_to_the_surface_Å": {"Si120": [1.65, 1.67, 1.69, 1.7]}, "ligands'_bonds_to_metal_atoms_Å": ["F: F121–Y99 2.29, F121–Y103 2.34"], "bader_charges_e": {"Si120": 3.28, "F121": -0.85}, "gap_eV": {"r²SCAN+rVV10": 3.39, "HSE06-D3(BJ)": 4.25}, "band_edges_from_the_vacuum_eV": {"r²SCAN+rVV10": {"highest_filled": -5.65, "lowest_empty": -2.26}, "HSE06-D3(BJ)": {"highest_filled": -6.31, "lowest_empty": -2.06}}, "dipole_e_Å": -0.1, "positions_Å": "O80 9.28 3.36 11.16; Y99 7.73 -0.01 13.05; Y103 11.33 0.11 13.23; O108 7.93 2.53 13.29; O110 9.34 4.92 13.29; O114 10.81 2.63 13.28; Si120 9.35 3.29 12.86; F121 9.45 -0.66 14.40"}, {"state": "YF₃", "formula": "YF₃", "bonded_neighbours_Å": {"Y1": "F2 1.99, F4 1.99, F3 1.99"}, "bader_charges_e": {"Y1": 2.32, "F2": -0.77, "F3": -0.77, "F4": -0.77}, "homo_lumo_gap_eV": {"r²SCAN+rVV10": 6.48, "HSE06-D3(BJ)": 7.48}, "positions_Å": "Y1 8.18 7.80 8.45; F2 8.67 7.31 6.58; F3 6.82 6.74 9.44; F4 9.17 9.27 9.38"}]}, "run_times": ["r²SCAN+rVV10 relaxation in our DFT code, with the learned potential PET-MAD choosing the steps, 5 runs (120 to 121 atoms): 65 to 300 s each on 16 vCPUs (AMD EPYC, Intel Xeon).", "r²SCAN+rVV10 single point in our DFT code, with a search for lower electronic states, 5 runs (120 to 121 atoms): 181 to 440 s each on 16 vCPUs (AMD EPYC, Intel Xeon, Intel Xeon 6975P-C).", "search for low forms with the learned potential PET-MAD and D3(BJ), 4 runs (121 to 122 atoms): 1,470 to 3,117 s each on 16 vCPUs (AMD EPYC, Intel Xeon).", "search for low forms with the learned potential PET-MAD and D3(BJ) (120 atoms): 2,345 s on 32 vCPUs (AMD EPYC).", "rev-vdW-DF2 single point in our DFT code, with a search for lower electronic states, 2 runs (120 to 121 atoms): 75 to 93 s each on 16 vCPUs (AMD EPYC, Intel Xeon).", "RPBE single point in our DFT code, with a search for lower electronic states, 2 runs (120 to 121 atoms): 60 to 125 s each on 16 vCPUs (AMD EPYC, Intel Xeon).", "HSE06-D3(BJ) single point in our DFT code, with a search for lower electronic states (120 atoms): 18 s on one H200.", "ωB97M-V single point in our DFT code, with a search for lower electronic states (120 atoms): 44 s on one H200.", "search for a molecule's low forms with the learned potential OrbMol-v2, 2 runs (4 to 5 atoms): 13 to 18 s each on 8 vCPUs (AMD EPYC, Intel Xeon).", "r²SCAN+rVV10 relaxation of a molecule in our DFT code, with the learned potential OrbMol-v2 choosing the steps, 2 runs (4 to 5 atoms): 15 to 16 s each on 16 vCPUs (AMD EPYC).", "r²SCAN+rVV10 single point of a molecule in our DFT code, with a search for lower electronic states, 2 runs (4 to 5 atoms): 31 to 41 s each on 8 vCPUs (AMD EPYC).", "rev-vdW-DF2 single point of a molecule in our DFT code, with a search for lower electronic states, 2 runs (4 to 5 atoms): 20 to 24 s each on 8 vCPUs (AMD EPYC).", "RPBE single point of a molecule in our DFT code, with a search for lower electronic states, 2 runs (4 to 5 atoms): 10 to 12 s each on 8 vCPUs (AMD EPYC).", "HSE06-D3(BJ) single point of a molecule in our DFT code, with a search for lower electronic states, 2 runs (4 to 5 atoms): 25 to 26 s each on 8 vCPUs (AMD EPYC).", "ωB97M-V single point of a molecule in our DFT code, with a search for lower electronic states, 2 runs (4 to 5 atoms): 57 to 103 s each on 8 vCPUs (AMD EPYC).", "HSE06-D3(BJ) single point in our DFT code, with a search for lower electronic states (121 atoms): 24 s on one H100.", "ωB97M-V single point in our DFT code, with a search for lower electronic states (121 atoms): 55 s on one H100."]}